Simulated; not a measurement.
{"formula": "LuBi3O6", "space_group": "R-3", "property": "point defect", "of": {"defect": "O vacancy", "site": ["O", "18f", 0.021, 0.1737, 0.869]}, "method": {"name": "HSE06 supercell at one k-point, with the atoms held where r²SCAN left them after a search in PBEsol, and corrected for its size", "program": "VASP 6.6.1, with our DFT code for the band gap and the permittivities, and pydefect 0.10.1 for the correction", "known_error": "Seven anion vacancies' levels were 0.5 eV from measured ones on average."}, "notes": ["In such a compound of Bi, HSE06's gap may be too wide as well as too narrow, and the levels' depths err with it.", "The remaining notes are on the crystal's structure and ground state.", "With spin–orbit coupling a gap in r²SCAN is usually too narrow, so it needn't be nearer the real one than the gap without."], "caution": "Some of these results are doubtful; see the notes after them.", "structure": {"cell": {"a": 10.336, "c": 10.951}, "sites": [["Lu", "3a", 0, 0, 0], ["Lu", "3b", 0, 0, 0.5], ["Bi", "18f", 0.0494, 0.257, 0.2058], ["O", "18f", 0.021, 0.1737, 0.869], ["O", "18f", 0.0526, 0.202, 0.3921]], "relaxed_in": "r²SCAN", "starting_structure": "a calculated one from the Materials Project"}, "values": {"host_band_gap_eV": 3.45, "stable_charges": [2, 0], "further_charges_may_be_stable": true, "transition_levels": [{"charges": "+2/0", "above_valence_band_eV": 2.4, "below_conduction_band_eV": 1.05}]}, "ground_state": {"method": "r²SCAN", "program": "our DFT code", "energy_above_hull_meV_per_atom": 67, "magnetic_order": "none"}, "notes_on_the_results": {"notes": ["Charges from +2 to 0 were calculated, in a supercell of 60 atoms whose images lie 10.3 Å apart. There, at one mean-value k-point, away from Γ, VASP relaxed seven defect structures with PBEsol, and then, with r²SCAN, the best at each charge that the defect held. A relaxation stops, often at its first step in the second functional, once it is predicted to gain under 4 meV more in the first or 8 meV in the second, and that gain is counted. One that runs out of steps may have up to 50 meV left. The size correction (after Kumagai and Oba) uses a static permittivity of 19 to 41 by axis. Of two sites it is on the one that is lowest at a charge of +2, by 0.10 eV in PBEsol. Its other charges were started only there, and on another site its levels may differ.", "VASP then ran HSE06 on three of the defect's structures and on the perfect cell, with the atoms held. Those are the states that were stable in r²SCAN or might become so, and the hybrid hasn't tested any other charge. The valence-band top is the perfect cell's highest level, moved by r²SCAN's step from its k-point to the true top, and the gap of 3.5 eV is HSE06's by our DFT code. These values leave out spin–orbit coupling, which narrows the ground state's gap by 0.25 eV.", "As the Fermi level rises through the gap, the defect's charge goes from +2 to 0. (+2/0) lies 2.40 eV above the valence-band top and 1.05 eV below the conduction-band bottom. It takes more than one electron at once (negative U), and there the charge +1 lies 0.17 eV higher. No negative state was found to be stable in the gap.", "Counting from the valence-band top, the study from r²SCAN's energies, in the same gap, has (+2/0) at 2.36 eV.", "At a charge of +2, its 2 nearest Bi (at first 2.21 to 2.43 Å away) move about 0.15 Å outwards, and its nearest Lu (at first 2.22 Å away) moves about 0.2 Å outwards. At a charge of 0, its 2 nearest Bi (at first 2.21 to 2.43 Å away) move by under 0.05 Å on average, and its nearest Lu (at first 2.22 Å away) moves about 0.1 Å outwards.", "No run was made at a negative charge, since the search stops where PBEsol shows no level of the defect's own for more electrons, so such a state isn't ruled out.", "The remaining notes are on the crystal's structure and ground state.", "Without spin–orbit coupling, a wide gap in r²SCAN of an oxide of Bi is typically within about 10% of the measured edge of absorption."]}, "run_times": {"this_property": ["Our DFT code, r²SCAN single point (20 atoms, 54 k-points): 15 s on 4 vCPUs (AMD EPYC).", "Our DFT code, HSE06 single point with band energies (20 atoms, 54 k-points, bands at 1 k-point): 2.3 min on 16 vCPUs (AMD EPYC).", "Our DFT code, r²SCAN single point with band energies (20 atoms, 54 k-points, bands at 4 k-points): 6 s on 4 vCPUs (AMD EPYC 9R45).", "Our DFT code, r²SCAN DFPT Γ-point phonons, permittivity and Born charges with their ground state (20 atoms, 54 k-points, further k-points of its own for the field's response): 3.7 min on 4 vCPUs (Intel Xeon 6975P-C).", "pydefect, finite-size charge corrections, 9 runs: 2 to 3 s each on 4 vCPUs, summing to 22 s.", "Its runs, timed or not, include those on the perfect crystal, and the semilocal search for the defect's structures."]}}